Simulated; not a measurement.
{"film": "amorphous In–Zn oxide (In:Zn = 2:1)", "defect": "one added H", "series": "Added H atoms in amorphous In–Zn oxide (In:Zn = 2:1), from site to site", "method": "Plane-wave PAW DFT in our DFT code, at the one k-point (¼, ¼, ¼) and at the film's own fixed lattice. r²SCAN found the structures, with the middle of a smooth cutoff at 330 eV in the searches and then at 540 eV. HSE06, DD-PBE0 and HISS are single points at those structures, at 510 eV. DD-PBE0 has 1/ε∞ = 0.246 of exact exchange, by the film's calculated ε∞, and HISS is a double range-separated hybrid. An even number of electrons was relaxed without spin, and then tested for a lower magnetic state in r²SCAN, but in the hybrids only at saddles with a narrow gap. \"HSE06, relaxed\" is no single point, but has each structure converged again in HSE06. At each charge DFT relaxed starting structures about the site, and for a full shell that stayed there a learned potential proposed more. The lowest form at the site was taken, which needn't be the lowest in the cell. Where hops were searched, it then settled, step by step, into any lower minimum that it reaches with its electrons kept, either over less than 0.2 eV or, if that minimum is no hop away, by a way no higher than its lowest hop. Values are for the settled form unless they say otherwise. H was searched throughout one sphere, of radius 3.5 Å about an O, so its forms lie at different places. At +1 it's a hydroxyl. At −1 it was searched as H⁻ on metal, and separately as a hydroxyl beside two electrons that metals trap within 4.2 Å of the H, and a level takes the lower of those in each method unless it says otherwise. That second search mostly began by drawing two metals together as the O between them made way. It had no learned potential, hops or settling, so how fast its form arises is unknown, and charge 0 wasn't started from it. A formation energy has the Fermi level at the conduction edge, counts O from ½O₂ and H from ½H₂ at rest, and has Kumagai and Oba's correction for a charge's images. A level (q/q′) is the Fermi level at which those charges tie. Levels are counted from the same method's conduction edge in the perfect cell, with its atoms at rest, so a negative one is in the gap and a positive one in the band. That edge is at Γ, from a 2×2×2 mesh. Electrons that spread over more than a quarter of the atoms are the band's, and give no value. Atoms' shares and charges, lengths and harmonic wavenumbers are r²SCAN's. A free energy adds the ideal gas and three modes for each atom that comes or goes, and no other change in the film's vibrations or edges. To see whether the glass itself had relaxed, each full shell's form was undone, with any missing O put back in the best of up to 25 holes. A form one hop away wasn't, and may include such a gain. It's the end of one of the lowest few hops, and others may end lower. In, Ga and Zn count as bonded to O within 2.65, 2.35 and 2.5 Å, and to H within 2.45, 2.2 and 2.25. A bond to O is broken or made if it passes that by 0.15 Å on both sides. Coordinates are in Å from the O, the vacant site, the H or the middle of two H.", "film's_making": "The film is modelled by 8 cubic, periodic and stoichiometric cells of 168 atoms, with no surface and no hydrogen of their own. A learned potential cooled each from a melt, at 30 K/ps from 1,900 to 700 K, at no pressure. Most compositions were cooled more slowly, but those like this one then tend to crystallise. r²SCAN relaxed the cells to zero pressure, though a cube keeps a shear stress of about 1 GPa, and aged them: it put a vacancy (neutral, and +2) or a proton at each O, or a hydride beside each metal atom, relaxed, undid that and relaxed again, and kept any form that was over 0.04 eV lower with no O–O or metal–metal bond. A wider search can still find lower ones. A sputtered or ALD film isn't made so, and its structure may differ.", "known_errors": "At 34 sites r²SCAN's search was repeated with twice the effort and another seed. Of their 60 forms, 49 kept their energy within 0.05 eV. Seven came out lower, by up to 0.4 eV (about 30% of r²SCAN's gap), and four higher, by up to 0.75. Forms in five compositions were relaxed again in cells eight times as large, in r²SCAN at the lower cutoff and with no new search. Some bare vacancies then gave their electrons to the band, and fell by 0.4 to 1.5 eV (30% of r²SCAN's gap or more), so the small cell can hold forms that a film wouldn't. They were all three neutral ones whose filled level lay within 0.3 eV of the conduction edge, three of 13 from there to 0.7, and seven of nine at +1 within 0.6, but none of 13 deeper forms. With electrons kept at the defect, 39 levels moved by 0.05 eV (root mean square; 4% of that gap), and 81 formation energies by 0.06, but 20 others, in which more than five atoms move over 0.5 Å, by 0.18 (15%). At the same structures, 16 r²SCAN levels differed in VASP by 0.04 eV, and 40 formation energies by 0.07 (root mean squares; 3 and 5% of the gap). From each method's conduction edge, 29 levels lay on average 0.57 eV higher in r²SCAN than in the RPA with G₀W₀'s edge, and 0.40 higher in HSE06 (19 and 14% of G₀W₀'s gap). DD-PBE0's and HISS's differed from the RPA's by 2 and 5% of it (root mean squares), though their gaps are 17% wider. Those tests were made before the hydroxyl was searched at −1. With about twice the starts its energy stayed within 0.05 eV at 17 of 24 sites, fell at six, by up to 0.3 eV (about 25% of r²SCAN's gap), and rose at one, by 0.4. A site then also starts from the whole cell's other minima, which lowered about one in eight, by a median of 0.3 eV and up to 1.2. Others may be missed by as much. In cells eight times as large, 20 forms with two electrons trapped beside one H were relaxed again too. Five of the nine whose filled level lay over r²SCAN's conduction edge or within 0.3 eV of it gave them to the band, but none of 11 deeper ones. With their electrons kept, their levels moved by 0.05 eV (root mean square; 3% of r²SCAN's gap). With the hydroxyl, 13 r²SCAN levels differed in VASP by 0.02 eV (2% of the gap), and 11 lay on average 0.57 eV over the RPA's, HSE06's 0.36 over, DD-PBE0's 0.04 under and HISS's 0.06 over (19, 12, 1 and 2% of G₀W₀'s gap). The correction for images puts its whole charge at the H, which by a model of two point charges lowers its level by about 0.02 eV.", "lab_check": "We found no measured thermodynamic level or formation energy of this defect in an amorphous film, so those and their trends with composition are unchecked. r²SCAN and HSE06 make H a shallow donor in crystalline ZnO, In₂O₃ and β-Ga₂O₃, as H or muonium is observed to be, while DD-PBE0 and HISS put its (+1/−1) level 0.3 eV under β-Ga₂O₃'s conduction edge. In dense amorphous InGaZnO₄ each method makes the lowest H⁺ stabler than the lowest H⁻ up to the conduction edge, in all eight cells, and in HSE06 no neutral atom was stable at any of 58 sites, as measured carriers and muons imply. A hydroxyl beside two trapped electrons, which was searched after that check, is stabler than the cell's lowest H⁺ at the edge in one of them in DD-PBE0 and HISS, and in none in r²SCAN or HSE06. With no bar set, H⁻'s filled level there (at the 50 or so sites where it stood out from the valence band) was on average 27% shallower in HSE06 than a measured state that grows with H but may be OH's, and 3 to 6% deeper in HISS and DD-PBE0. Five of hydrogen's harmonic wavenumbers in crystalline ZnO and In₂O₃ were 5.3% from measured ones in r²SCAN (root mean square, with the stretches' anharmonicity taken out), which just misses our bar of 5%. HSE06's gap of amorphous InGaZnO₄ is 21% under measured ones, and DD-PBE0's and HISS's are 8 to 9% over.", "cell": {"atoms": "In48 Zn24 O96", "side_Å": 13.05, "film's_density_g/cm³": 6.48}, "site": "cell 1, site 108, an O that was chosen at random, apart from its cell's others", "cell's_gap_eV": {"r²SCAN": 0.94, "HSE06": 1.98, "DD-PBE0": 2.62, "HISS": 2.84, "HSE06, relaxed": 2.05}, "calculated_static_permittivity_in_the_correction": 14.2, "charges": [{"charge": "+1", "starting_structures": "55, of which 20 went to another place or bonding", "hydrogen_is": "a hydroxyl", "hydrogen": [{"nearest_O_Å": 0.981, "next_O_Å": 2.05, "between_those_O_Å": 2.97, "nearest_O's_metals": "Zn at 2.04 Å (4 O), In at 2.21 Å (6 O), In at 2.27 Å (5 O)", "Bader_charge_e": 0.6}], "from_the_chosen_site_Å": 3.94, "film's_change": {"furthest_move": "Zn by 0.85 Å", "move_over_0.5_Å": "1 Zn", "bonds_broken": "1 Zn–O", "bonds_made": "1 Zn–O"}, "atoms_within_3.5_Å_xyz": "H 0.00 0.00 0.00; O -0.16 0.00 -0.97; O 0.53 0.83 1.80; O -2.18 -0.11 1.08; Zn 2.09 1.09 0.66; Zn 0.01 1.96 -1.47; In -2.35 -0.62 -0.97; In 1.41 -1.10 -2.06; In -1.57 1.75 1.76; O -1.34 2.66 -0.31; O 2.93 -0.18 -0.73; O 1.56 -2.62 -0.55; Zn -0.02 -0.73 3.04; O 1.85 2.55 -0.75", "H's_wavenumbers_cm⁻¹": [3448, 958, 914], "formation_energy_eV": {"r²SCAN": -1.18, "HSE06": -1.04, "DD-PBE0": -0.75, "HISS": -0.76, "HSE06, relaxed": -0.99}, "of_which_the_images'_correction_in_r²SCAN_eV": 0.09, "to_add_for_a_free_energy_eV": {"for its H, against 0.05 bar of H₂": {"100 °C": 0.45}}}, {"charge": "0", "searched_without": "any start from the hydroxyl beside trapped electrons, which with one electron may be a form too, and the lowest", "starting_structures": "2, of which 1 gave electrons to the conduction band", "hydrogen_is": "H on metal", "hydrogen": [{"nearest_O_Å": 2.311, "its_metals": "Zn at 1.72 Å (4 O)", "Bader_charge_e": -0.11}], "from_the_chosen_site_Å": 2.66, "film's_change": {"furthest_move": "O by 0.33 Å", "bonds_made": "1 In–O"}, "formation_energy_eV": {"r²SCAN": 2.07, "HSE06": 2.4, "DD-PBE0": 2.39, "HISS": 2.54}}, {"charge": "−1", "searched_as": "H⁻ on metal", "starting_structures": "45, of which 8 went to another place or bonding and 14 gave electrons to the conduction band", "hydrogen_is": "H on metal", "hydrogen": [{"nearest_O_Å": 2.567, "its_metals": "Zn at 1.61 Å (3 O), Zn at 1.74 Å (4 O)", "Bader_charge_e": -0.41}], "from_the_chosen_site_Å": 2.57, "film's_change": {"furthest_move": "O by 1.02 Å", "move_over_0.5_Å": "1 O", "bonds_broken": "2 In–O and 2 Zn–O", "bonds_made": "3 In–O"}, "atoms_within_3.5_Å_xyz": "H 0.00 0.00 0.00; Zn -0.73 -1.12 -0.90; Zn -1.10 1.31 0.31; O 1.73 -0.45 1.84; O -2.28 -0.03 1.31; O 0.21 2.40 -1.12; O 0.86 -2.31 -1.13; O -0.92 0.00 -2.63; O 0.02 2.41 1.54; In 0.93 1.16 -2.58; O 2.70 0.78 -1.39; O -2.36 -2.13 -0.83; Zn 1.28 -3.00 0.62; In 1.09 1.21 2.93; O -2.42 2.15 -0.89; In 3.40 0.17 0.67", "H's_wavenumbers_cm⁻¹": [1590, 1119, 629], "highest_filled_Kohn–Sham_level_with_over_8%_on_H,_where_near_or_over_the_valence_edge_eV": {"r²SCAN": -0.51, "HSE06": -1.43, "DD-PBE0": -2.07, "HISS": -2.22, "HSE06, relaxed": -1.54}, "formation_energy_eV": {"r²SCAN": 1.79, "HSE06": 1.78, "DD-PBE0": 1.48, "HISS": 1.45, "HSE06, relaxed": 1.66}, "of_which_the_images'_correction_in_r²SCAN_eV": 0.09, "to_add_for_a_free_energy_eV": {"for its H, against 0.05 bar of H₂": {"100 °C": 0.32}}}, {"charge": "−1", "searched_as": "a hydroxyl beside two trapped electrons", "starting_structures": "100, of which 82 gave electrons to the conduction band, 2 trapped their charge elsewhere in the film and 4 went to another place or bonding", "hydrogen_is": "a hydroxyl", "hydrogen": [{"nearest_O_Å": 0.968, "next_O_Å": 2.18, "between_those_O_Å": 2.72, "nearest_O's_metals": "Zn at 1.98 Å (4 O), Zn at 2.15 Å (5 O), In at 2.30 Å (5 O)", "Bader_charge_e": 0.56}], "trapped_electrons": {"of_the_highest_filled_level": "In with 5 O has 17% (and gains 0.49 e), Zn with 4 O has 15% (and gains 0.33 e)", "closest_of_those_metals": "In–Zn at 2.91 Å, against 3.37 in the perfect film"}, "from_the_chosen_site_Å": 2.75, "film's_change": {"furthest_move": "O by 2.23 Å", "move_over_0.5_Å": "5 O and 2 Zn", "bonds_broken": "3 In–O and 7 Zn–O", "bonds_made": "4 In–O and 6 Zn–O"}, "atoms_within_3.5_Å_xyz": "H 0.00 0.00 0.00; O -0.77 0.07 -0.58; O 1.89 0.51 -0.97; Zn -1.61 -1.67 -0.18; O 0.86 -0.81 2.03; Zn -2.12 1.08 0.75; In 0.19 0.92 -2.50; O -0.72 2.05 1.72; O -0.01 -2.70 -0.66; In 2.67 -0.17 1.03; In 1.76 -1.76 -1.52; In 0.91 2.73 0.52; O -0.19 2.72 -1.28; O -2.66 -0.75 1.31; O 2.00 1.63 1.97; In 0.27 0.84 3.18; O 0.60 -1.15 -3.14", "H's_wavenumbers_cm⁻¹": [3687, 847, 760], "trapped_electrons'_Kohn–Sham_level_eV": {"r²SCAN": 0.26, "HSE06": -0.06, "DD-PBE0": -0.64, "HISS": -0.33, "HSE06, relaxed": -0.44}, "formation_energy_eV": {"r²SCAN": 1.58, "HSE06": 1.56, "DD-PBE0": 1.29, "HISS": 1.57, "HSE06, relaxed": 1.41}, "of_which_the_images'_correction_in_r²SCAN_eV": 0.05, "relaxed_at_+1,_in_r²SCAN_at_the_lower_cutoff": {"over_the_form_given_at_+1_eV": 1.43, "film's_furthest_atom_from_its_first_place_Å": 2.05}}], "level_(+1/−1)_from_the_conduction_edge_eV": {"r²SCAN": 1.38, "HSE06": 1.3, "DD-PBE0": 1.02, "HISS": 1.1, "HSE06, relaxed": 1.2}, "that_level_with_each_form_at_−1_eV": {"searched as H⁻ on metal": {"r²SCAN": 1.48, "HSE06": 1.41, "DD-PBE0": 1.12, "HISS": 1.1, "HSE06, relaxed": 1.32}, "searched as a hydroxyl beside two trapped electrons": {"r²SCAN": 1.38, "HSE06": 1.3, "DD-PBE0": 1.02, "HISS": 1.16, "HSE06, relaxed": 1.2}}, "stable_charge_at_the_conduction_edge,_before_any_hop": {"r²SCAN": "+1", "HSE06": "+1", "DD-PBE0": "+1", "HISS": "+1", "HSE06, relaxed": "+1"}, "those_methods_agree_on_it": true, "notes": ["At charge +1, it settled outside the places or the bonding that were searched, and the values are for where it went.", "At charge 0, in relaxed HSE06, the electrons lie in the conduction band, so there is no value.", "At charge 0, the program warns of gap_may_close in relaxed HSE06.", "At charge 0, relaxing in HSE06 led to another structure, with a move of 1.5 Å, so that has no value.", "In the second form at −1, in r²SCAN and HSE06, the highest filled level lies over the conduction edge or within 0.3 eV of it, so in a larger cell the band may take its electrons.", "In the second form at −1, the film doesn't go back once the defect is undone, but in r²SCAN stays 1.80 eV over where it began."], "note_on_the_runs": "A run of rough relaxations has up to four, with the time of all and the steps of the longest.", "run_times": ["rough r²SCAN relaxations of a search, in our DFT code, 56 runs (168 to 169 atoms): 58 to 2,345 s each on 4 vCPUs (AMD EPYC, Intel Xeon).", "relaxations with a learned potential, and not DFT, 2 runs (169 atoms): 6 to 7 s each on one shared H100.", "rough r²SCAN relaxations of a search, in our DFT code, 4 runs (168 to 169 atoms): 41 to 225 s each on 8 vCPUs (AMD EPYC).", "r²SCAN relaxation and single point, in our DFT code, 7 runs (168 to 169 atoms): 167 to 460 s each on 8 vCPUs (AMD EPYC, Intel Xeon).", "single points in HSE06, DD-PBE0, HISS, with the search for lower states, in our DFT code, 4 runs (168 to 169 atoms): 55 to 97 s each on one H200.", "HSE06 relaxation and single point, in our DFT code, 4 runs (168 to 169 atoms): 25 to 62 s each on one H200.", "r²SCAN force constants by finite differences, in our DFT code, 3 runs (169 atoms): 181 to 507 s each on 8 vCPUs (AMD EPYC).", "the molecule H₂ in each method, in our DFT code (2 atoms): 141 s on 8 vCPUs (AMD EPYC).", "single points in HSE06, DD-PBE0, HISS, with the search for lower states, in our DFT code (169 atoms): 47 s on one H100.", "HSE06 relaxation and single point, in our DFT code (169 atoms): 28 s on one H100.", "single points in r²SCAN, HSE06, DD-PBE0, HISS, with the search for lower states, in our DFT code (168 atoms): 126 s on one H200.", "single points in HSE06, with the search for lower states, in our DFT code (168 atoms): 40 s on one H200."]}